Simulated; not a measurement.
{"material": "amorphous HfSiO₄ on monolayer WSe₂", "family": "amorphous insulators on monolayer channels", "design": {"channel": "WSe2", "host": "Hf", "guest": "Si", "share": 0.5, "nitrogen": 0}, "what": "one periodic stack of amorphous HfSiO₄ and monolayer WSe₂, with two interfaces", "formula": "Hf21W12H8O88Se24Si21", "method": "A stack is periodic, with one perfect trigonal prismatic sheet of 12 formula units between the two faces of a film of the insulator. The film was melted and quenched alone by the learned potential PET-MAD, with every mass set to 25 u, and four hydrogens on each face, which extra anions balance (two H₂O in an oxide). Restraints kept it within 21 Å, the anions apart, and each hydrogen on an anion near its face. That potential, with D3's dispersion, laid the sheet on the film and set the stack's height. Then r²SCAN+rVV10 relaxed its atoms for up to about eight steps at Γ, and r²SCAN at one other k-point lined up the sheet and the film's middle by the potentials at their atoms. The insulator's edges are medians over 6 cells of the glass alone, which PET-MAD quenched and r²SCAN relaxed. They are from PBE0 with 1/ε∞ of exact exchange, in one snapshot of PET-MAD's zero-point and 300 K vibrations. The sheet is cut from the 2H crystal, as r²SCAN+rVV10 relaxes that. Its edges are the free sheet's in HSE06, each moved as spin–orbit coupling moves r²SCAN's. The code is our DFT code, but for the crystal, the spin–orbit shifts and the glass's ε∞, which are VASP's.", "check_against_measurements": {"summary": "This method failed its check, against 20 barriers for holes by photoemission on MoS₂ and WS₂ of one or more layers. A change of insulator was 1.31 eV off (root mean square), where 0.5 was allowed and predicting no change gives 1.28. The values were 1.0 eV off, and the worst, one each of TiO₂ and ZnO, 2.5 eV. Three changes of channel on silica were 0.95 eV off, against 0.57. Six conduction edges by internal photoemission were from 0.4 eV too low to 1.4 eV too high. These figures are from before hydrogen was tethered to the anions in the melt. The channel's gap, which the barrier for electrons subtracts, is unchecked, as are the density, the permittivity and the bonds.", "properties": {}}, "caveats": ["The barriers rest on the dipoles of the film's faces, which the potential and the assumed amount of hydrogen set, and the standard errors leave that out. The potential feels no long-range field, and nothing keeps a film unpolarised. So a stack's barriers are for the film's middle, between faces whose own can differ by 2 eV. An insulator that is grown on a sheet may meet it quite differently, and its screening of the sheet's gap isn't included.", "A stack has a gap if r²SCAN gives it over 0.3 eV at its one k-point. The others are averaged in, and the mean is unsound if they are the majority.", "By our own rule, a cell is partly crystallised if its cations' strongest Bragg peak is over half a perfect crystal's. Glassy ones have 0.15 to 0.4 of it, and some lie between.", "The hybrid's gaps of these glasses can miss those of real films by about 2 eV either way. Silica's is 9.9 eV against a measured 8.9 (Afanas'ev and Stesmans, 2000).", "The quick quench leaves defects in some films, such as molecules of water, or silicon with under four anions."], "against_photoemission": "This very pair wasn't compared. In the check's SiO₂ on multilayer WSe₂, the insulator's conduction edge over the channel's valence edge is 0.41 eV below one group's measured value. This design may miss by another amount.", "this_stack": {"electron_barrier_ev": 1.461, "hole_barrier_ev": 4.337, "r2scan_gap_at_one_k_point_ev": 2.299}, "mean_of_all_stacks": {"electron_barrier_ev": 1.395, "hole_barrier_ev": 4.403, "percent_with_a_gap": 100.0}, "partly_crystallised": false, "strongest_bragg_peak_of_the_cations": 0.221, "closest_pair_across_without_hydrogen": {"atoms": "Se–O", "angstrom": 3.02}, "hydrogens_on_no_anion": 0, "oxygens_with_two_or_more_hydrogens": 0, "silicons_with_under_four_anions": 0, "quench_ps": 14.4, "structure_from_learned_potential": {"lattice_angstrom": [[11.424, 0.0, 0.0], [-5.712, 9.894, 0.0], [0.0, 0.0, 26.938]], "sites_fractional": [["W", 0.1739, 0.669, 0.0511], ["Se", 0.8426, 0.3365, 0.9886], ["Se", 0.8421, 0.3369, 0.1123], ["W", 0.3417, 0.0034, 0.0511], ["Se", 0.0092, 0.6704, 0.9888], ["Se", 0.008, 0.6698, 0.1128], ["W", 0.1747, 0.1697, 0.0509], ["Se", 0.8427, 0.8367, 0.9887], ["Se", 0.8415, 0.8363, 0.1124], ["W", 0.3418, 0.5038, 0.0505], ["Se", 0.0094, 0.1705, 0.9888], ["Se", 0.0086, 0.1702, 0.1126], ["W", 0.5088, 0.8366, 0.0503], ["Se", 0.1753, 0.5036, 0.9889], ["Se", 0.1755, 0.5032, 0.1126], ["W", 0.5095, 0.3368, 0.0506], ["Se", 0.1758, 0.0035, 0.9892], ["Se", 0.1751, 0.0033, 0.1127], ["W", 0.6761, 0.6704, 0.0503], ["Se", 0.3423, 0.3366, 0.9892], ["Se", 0.3426, 0.3373, 0.1121], ["W", 0.8435, 0.0038, 0.0505], ["Se", 0.5089, 0.67, 0.9886], ["Se", 0.5093, 0.6713, 0.1115], ["W", 0.6763, 0.1708, 0.0503], ["Se", 0.3402, 0.8351, 0.99], ["Se", 0.3426, 0.8365, 0.1125], ["W", 0.8432, 0.5035, 0.0503], ["Se", 0.5086, 0.1698, 0.9893], ["Se", 0.5097, 0.1703, 0.1123], ["W", 0.0087, 0.8366, 0.0508], ["Se", 0.6757, 0.503, 0.9888], ["Se", 0.6767, 0.504, 0.1117], ["W", 0.0088, 0.3368, 0.0507], ["Se", 0.6763, 0.0034, 0.9889], ["Se", 0.6759, 0.0034, 0.1114], ["O", 0.441, 0.4067, 0.7175], ["Hf", 0.4196, 0.2035, 0.3203], ["O", 0.0859, 0.9301, 0.6738], ["O", 0.4922, 0.9166, 0.6018], ["Si", 0.6069, 0.731, 0.7993], ["O", 0.5715, 0.7874, 0.7496], ["Hf", 0.2978, 0.4218, 0.6779], ["Si", 0.7039, 0.2886, 0.6379], ["O", 0.7314, 0.7022, 0.4161], ["O", 0.5981, 0.8123, 0.847], ["Hf", 0.8693, 0.4499, 0.4545], ["Si", 0.4334, 0.0067, 0.5087], ["Si", 0.7926, 0.2896, 0.5405], ["Si", 0.4493, 0.2314, 0.4474], ["O", 0.4084, 0.5836, 0.6331], ["O", 0.1592, 0.9904, 0.5296], ["O", 0.4989, 0.4298, 0.5484], ["Hf", 0.4039, 0.5392, 0.5632], ["Si", 0.2128, 0.0821, 0.6823], ["O", 0.83, 0.3687, 0.388], ["Si", 0.8373, 0.2434, 0.3624], ["Si", 0.8853, 0.8519, 0.7547], ["O", 0.5511, 0.5537, 0.2094], ["O", 0.2152, 0.469, 0.5329], ["O", 0.3179, 0.072, 0.721], ["Hf", 0.0641, 0.0545, 0.47], ["O", 0.9376, 0.1349, 0.6343], ["O", 0.2561, 0.6193, 0.3407], ["O", 0.9209, 0.6458, 0.4447], ["O", 0.1593, 0.3504, 0.4469], ["O", 0.7193, 0.305, 0.7554], ["O", 0.2678, 0.3309, 0.7907], ["Si", 0.1265, 0.2826, 0.3912], ["Hf", 0.8754, 0.3395, 0.7946], ["Hf", 0.6251, 0.0248, 0.3016], ["O", 0.6854, 0.2099, 0.5843], ["O", 0.9268, 0.859, 0.3395], ["Si", 0.0326, 0.6918, 0.7636], ["O", 0.7409, 0.96, 0.5653], ["O", 0.0975, 0.3735, 0.6528], ["O", 0.7287, 0.613, 0.5063], ["Si", 0.8262, 0.7107, 0.4606], ["O", 0.7275, 0.435, 0.6269], ["O", 0.5075, 0.0994, 0.3191], ["O", 0.0565, 0.5052, 0.4663], ["Hf", 0.4601, 0.747, 0.6911], ["O", 0.3823, 0.8118, 0.8024], ["O", 0.1794, 0.8057, 0.3406], ["O", 0.8058, 0.7505, 0.5996], ["O", 0.4177, 0.0871, 0.5568], ["O", 0.5026, 0.7316, 0.5464], ["O", 0.137, 0.8034, 0.8021], ["O", 0.4097, 0.5484, 0.2878], ["O", 0.2524, 0.3867, 0.3567], ["O", 0.329, 0.2204, 0.4824], ["O", 0.8481, 0.3835, 0.8618], ["Hf", 0.5497, 0.9537, 0.8328], ["Si", 0.3446, 0.5443, 0.341], ["Hf", 0.2898, 0.1763, 0.5566], ["Hf", 0.0767, 0.2849, 0.5811], ["O", 0.0078, 0.6839, 0.5437], ["O", 0.4968, 0.3293, 0.7979], ["O", 0.922, 0.7319, 0.7468], ["O", 0.93, 0.8524, 0.4853], ["O", 0.4244, 0.2441, 0.3905], ["O", 0.4729, 0.6238, 0.3801], ["O", 0.8303, 0.2872, 0.6649], ["O", 0.6083, 0.997, 0.2296], ["Hf", 0.8056, 0.9027, 0.6313], ["O", 0.847, 0.8958, 0.7036], ["Si", 0.242, 0.7327, 0.3081], ["Hf", 0.0852, 0.1898, 0.7706], ["Si", 0.1869, 0.489, 0.4737], ["O", 0.5083, 0.5672, 0.8018], ["O", 0.3031, 0.8624, 0.4994], ["O", 0.587, 0.3783, 0.4618], ["Hf", 0.8449, 0.6052, 0.5863], ["Hf", 0.5287, 0.2267, 0.7469], ["Si", 0.4758, 0.6693, 0.4385], ["O", 0.2985, 0.1245, 0.6304], ["O", 0.801, 0.4335, 0.5281], ["O", 0.4901, 0.5568, 0.4741], ["O", 0.9673, 0.6646, 0.6438], ["O", 0.6661, 0.62, 0.2975], ["O", 0.0152, 0.2722, 0.8244], ["Hf", 0.7149, 0.0294, 0.4567], ["O", 0.9896, 0.2711, 0.3707], ["O", 0.4861, 0.3638, 0.2775], ["Si", 0.0996, 0.7941, 0.6612], ["O", 0.412, 0.8953, 0.6969], ["O", 0.1419, 0.749, 0.7142], ["O", 0.1557, 0.6658, 0.2575], ["O", 0.6682, 0.8873, 0.3275], ["O", 0.3189, 0.6228, 0.4525], ["O", 0.4961, 0.994, 0.896], ["O", 0.1148, 0.1367, 0.3986], ["Hf", 0.4099, 0.0068, 0.6338], ["O", 0.9812, 0.5355, 0.7744], ["O", 0.7229, 0.1038, 0.3905], ["O", 0.5626, 0.1919, 0.6683], ["O", 0.0066, 0.9953, 0.7796], ["O", 0.6206, 0.8223, 0.6483], ["O", 0.4764, 0.108, 0.4608], ["Si", 0.4304, 0.4165, 0.7787], ["Hf", 0.3085, 0.8955, 0.762], ["O", 0.4823, 0.066, 0.7874], ["O", 0.1724, 0.1939, 0.7002], ["Si", 0.5293, 0.5193, 0.2685], ["O", 0.7709, 0.2295, 0.4841], ["O", 0.5633, 0.9807, 0.5141], ["Hf", 0.7304, 0.7656, 0.3463], ["O", 0.5853, 0.8263, 0.4437], ["O", 0.1386, 0.9386, 0.431], ["O", 0.2762, 0.3366, 0.5999], ["Hf", 0.1156, 0.9359, 0.3573], ["O", 0.7936, 0.2067, 0.3054], ["O", 0.1061, 0.1692, 0.535], ["O", 0.8922, 0.055, 0.4615], ["O", 0.2302, 0.0768, 0.3106], ["O", 0.9595, 0.2383, 0.7327], ["O", 0.746, 0.117, 0.8168], ["O", 0.7652, 0.7781, 0.795], ["O", 0.2267, 0.8513, 0.6247], ["O", 0.3972, 0.8361, 0.2866], ["Si", 0.5764, 0.4894, 0.4961], ["Si", 0.5806, 0.8897, 0.5618], ["Si", 0.9488, 0.2533, 0.673], ["O", 0.3115, 0.5672, 0.7176], ["Hf", 0.1121, 0.8179, 0.4952], ["O", 0.9394, 0.3208, 0.5581], ["H", 0.059, 0.6204, 0.2602], ["H", 0.4821, 0.4836, 0.1892], ["H", 0.4056, 0.8322, 0.251], ["H", 0.6727, 0.0431, 0.2037], ["H", 0.4035, 0.9489, 0.9067], ["H", 0.8597, 0.4696, 0.8712], ["H", 0.8108, 0.1004, 0.8337], ["H", 0.075, 0.3238, 0.851]]}, "structure_after_r2scan": {"lattice_angstrom": [[11.424, 0.0, 0.0], [-5.712, 9.894, 0.0], [0.0, 0.0, 26.938]], "sites_fractional": [["W", 0.1881, 0.6901, 0.0466], ["Se", 0.8563, 0.3578, 0.9843], ["Se", 0.856, 0.3578, 0.1083], ["W", 0.356, 0.0246, 0.0465], ["Se", 0.0226, 0.691, 0.9842], ["Se", 0.0221, 0.6909, 0.1085], ["W", 0.1893, 0.1907, 0.0463], ["Se", 0.8563, 0.8575, 0.984], ["Se", 0.8555, 0.8569, 0.1083], ["W", 0.3564, 0.5252, 0.0461], ["Se", 0.0231, 0.191, 0.9842], ["Se", 0.0229, 0.1908, 0.1084], ["W", 0.5223, 0.8574, 0.0459], ["Se", 0.189, 0.5243, 0.9843], ["Se", 0.1894, 0.5241, 0.1084], ["W", 0.5234, 0.358, 0.0463], ["Se", 0.1893, 0.0242, 0.9843], ["Se", 0.1891, 0.024, 0.1084], ["W", 0.689, 0.6911, 0.0459], ["Se", 0.3563, 0.3578, 0.9844], ["Se", 0.3563, 0.358, 0.108], ["W", 0.857, 0.0242, 0.0463], ["Se", 0.5225, 0.6912, 0.9837], ["Se", 0.523, 0.6922, 0.1079], ["W", 0.6894, 0.1917, 0.0461], ["Se", 0.3537, 0.8561, 0.9849], ["Se", 0.3558, 0.8573, 0.1084], ["W", 0.8564, 0.5245, 0.0462], ["Se", 0.5225, 0.1916, 0.9844], ["Se", 0.5229, 0.1913, 0.1085], ["W", 0.0225, 0.8573, 0.0463], ["Se", 0.6896, 0.5241, 0.984], ["Se", 0.6903, 0.525, 0.1079], ["W", 0.0227, 0.3574, 0.0464], ["Se", 0.6906, 0.0249, 0.9845], ["Se", 0.6897, 0.0245, 0.1075], ["O", 0.4369, 0.3869, 0.7207], ["Hf", 0.4176, 0.2021, 0.3217], ["O", 0.0778, 0.9206, 0.6746], ["O", 0.4868, 0.9095, 0.6028], ["Si", 0.6025, 0.7203, 0.8011], ["O", 0.5671, 0.7756, 0.751], ["Hf", 0.2971, 0.4096, 0.6796], ["Si", 0.6995, 0.2815, 0.6398], ["O", 0.7276, 0.6987, 0.4168], ["O", 0.5924, 0.8025, 0.8479], ["Hf", 0.8685, 0.4475, 0.4565], ["Si", 0.4296, 0.001, 0.5103], ["Si", 0.7898, 0.2847, 0.5425], ["Si", 0.447, 0.2278, 0.4495], ["O", 0.4117, 0.5744, 0.6361], ["O", 0.1537, 0.9826, 0.5311], ["O", 0.5061, 0.4334, 0.5506], ["Hf", 0.4047, 0.5341, 0.5656], ["Si", 0.2047, 0.0719, 0.6838], ["O", 0.8303, 0.3648, 0.3906], ["Si", 0.835, 0.2385, 0.3644], ["Si", 0.88, 0.8435, 0.7561], ["O", 0.5505, 0.5528, 0.2101], ["O", 0.2148, 0.4645, 0.5348], ["O", 0.3108, 0.0612, 0.7217], ["Hf", 0.0611, 0.0508, 0.4713], ["O", 0.9343, 0.1282, 0.6355], ["O", 0.2537, 0.617, 0.3427], ["O", 0.9194, 0.6427, 0.4451], ["O", 0.1561, 0.3472, 0.4487], ["O", 0.7108, 0.2988, 0.755], ["O", 0.2609, 0.3209, 0.7921], ["Si", 0.1253, 0.2802, 0.3928], ["Hf", 0.8655, 0.3294, 0.794], ["Hf", 0.6228, 0.0238, 0.3015], ["O", 0.6821, 0.2035, 0.5861], ["O", 0.924, 0.8587, 0.3418], ["Si", 0.0262, 0.6819, 0.764], ["O", 0.7374, 0.9546, 0.5664], ["O", 0.0974, 0.3668, 0.6542], ["O", 0.7291, 0.6114, 0.5067], ["Si", 0.8245, 0.7081, 0.4606], ["O", 0.7213, 0.4274, 0.6286], ["O", 0.5069, 0.0999, 0.3203], ["O", 0.056, 0.5042, 0.4694], ["Hf", 0.4562, 0.7364, 0.6926], ["O", 0.3786, 0.8027, 0.8016], ["O", 0.1742, 0.8017, 0.3428], ["O", 0.8017, 0.7451, 0.6014], ["O", 0.4128, 0.0799, 0.5586], ["O", 0.4998, 0.7254, 0.5481], ["O", 0.1308, 0.7924, 0.8027], ["O", 0.4071, 0.547, 0.2886], ["O", 0.2508, 0.3851, 0.3584], ["O", 0.3285, 0.218, 0.4855], ["O", 0.8223, 0.3605, 0.8598], ["Hf", 0.5489, 0.9459, 0.8309], ["Si", 0.3426, 0.5424, 0.3419], ["Hf", 0.2832, 0.1659, 0.5587], ["Hf", 0.0765, 0.2828, 0.5819], ["O", 0.0011, 0.6802, 0.5447], ["O", 0.4875, 0.3147, 0.8032], ["O", 0.9174, 0.7244, 0.747], ["O", 0.9276, 0.8494, 0.4854], ["O", 0.4202, 0.2384, 0.3926], ["O", 0.4712, 0.6216, 0.381], ["O", 0.8286, 0.2823, 0.6661], ["O", 0.6069, 0.9979, 0.2305], ["Hf", 0.802, 0.8982, 0.633], ["O", 0.8404, 0.8879, 0.7052], ["Si", 0.2376, 0.7294, 0.3101], ["Hf", 0.0776, 0.1811, 0.7729], ["Si", 0.186, 0.4863, 0.4759], ["O", 0.5047, 0.5559, 0.8033], ["O", 0.299, 0.8569, 0.5005], ["O", 0.5857, 0.3746, 0.4634], ["Hf", 0.8386, 0.5984, 0.5875], ["Hf", 0.5198, 0.2203, 0.7484], ["Si", 0.4741, 0.6652, 0.4397], ["O", 0.2919, 0.1161, 0.6323], ["O", 0.7981, 0.4287, 0.53], ["O", 0.4883, 0.5519, 0.4746], ["O", 0.9622, 0.6548, 0.6442], ["O", 0.664, 0.6208, 0.2982], ["O", 0.0058, 0.2633, 0.8258], ["Hf", 0.7123, 0.0255, 0.4586], ["O", 0.9873, 0.2655, 0.3721], ["O", 0.4848, 0.3638, 0.2801], ["Si", 0.0934, 0.7853, 0.662], ["O", 0.406, 0.8833, 0.6979], ["O", 0.1361, 0.7398, 0.7147], ["O", 0.1533, 0.6623, 0.2594], ["O", 0.6655, 0.8869, 0.3288], ["O", 0.3175, 0.6193, 0.4541], ["O", 0.5128, 0.0008, 0.8934], ["O", 0.1148, 0.1347, 0.4004], ["Hf", 0.4047, 0.9981, 0.6361], ["O", 0.974, 0.5252, 0.7738], ["O", 0.7201, 0.1, 0.3927], ["O", 0.558, 0.1832, 0.6699], ["O", 0.0022, 0.9867, 0.7808], ["O", 0.6167, 0.8184, 0.6495], ["O", 0.4738, 0.104, 0.4628], ["Si", 0.4244, 0.4033, 0.782], ["Hf", 0.3028, 0.8866, 0.763], ["O", 0.4764, 0.0576, 0.7872], ["O", 0.1655, 0.1842, 0.7019], ["Si", 0.5273, 0.5185, 0.2689], ["O", 0.7689, 0.2248, 0.4862], ["O", 0.5591, 0.9747, 0.5157], ["Hf", 0.7272, 0.7647, 0.347], ["O", 0.5833, 0.8223, 0.4453], ["O", 0.1369, 0.9355, 0.4325], ["O", 0.2755, 0.3303, 0.6008], ["Hf", 0.113, 0.9341, 0.3588], ["O", 0.7919, 0.2037, 0.3073], ["O", 0.1006, 0.1615, 0.5372], ["O", 0.89, 0.0525, 0.4625], ["O", 0.2286, 0.0749, 0.3124], ["O", 0.9576, 0.2322, 0.7333], ["O", 0.7428, 0.1014, 0.8089], ["O", 0.7612, 0.7678, 0.7968], ["O", 0.2216, 0.8449, 0.6259], ["O", 0.3924, 0.8347, 0.2889], ["Si", 0.5769, 0.4878, 0.4971], ["Si", 0.5769, 0.8839, 0.5633], ["Si", 0.9469, 0.2476, 0.6739], ["O", 0.3103, 0.553, 0.7195], ["Hf", 0.108, 0.8116, 0.4959], ["O", 0.9373, 0.3178, 0.5601], ["H", 0.0564, 0.6163, 0.2598], ["H", 0.4839, 0.4856, 0.1883], ["H", 0.4004, 0.8307, 0.2532], ["H", 0.6573, 0.0242, 0.2001], ["H", 0.4647, 0.0482, 0.9004], ["H", 0.793, 0.4197, 0.8728], ["H", 0.8062, 0.0887, 0.8287], ["H", 0.0585, 0.3103, 0.8545]]}, "definitions": "The barrier for holes is the channel's valence edge less the insulator's, and that for electrons is the insulator's conduction edge less the channel's. By our own rule, the glass's valence edge passes over one filled level for every 20 anions, which in oxides usually puts it 0.2 to 0.7 eV under the highest, and with nitrogen can put it further. Its conduction edge passes over up to as many empty levels that are spread over fewer than ten atoms.", "run_times": ["r²SCAN and HSE06 on the channel in our DFT code, 2 runs (3 to 12 atoms): 24 to 45 s each on 16 vCPUs (AMD EPYC, Intel Xeon).", "melt, quench and vibrations of the glass with PET-MAD, 6 runs (108 atoms): 848 to 2,033 s each on 4 vCPUs (AMD EPYC, Intel Xeon).", "r²SCAN relaxation of the glass in our DFT code, 6 runs (108 atoms): 125 to 521 s each on 16 vCPUs (AMD EPYC, Intel Xeon).", "levels of the glass in our DFT code, once with HSE06 and twice with dielectric-dependent PBE0, 6 runs (108 atoms): 339 to 556 s each on 16 vCPUs (AMD EPYC).", "melt and quench of the film with PET-MAD, 16 runs (138 atoms): 853 to 2,186 s each on 4 vCPUs (AMD EPYC, Intel Xeon).", "relaxation of the sheet on the film with PET-MAD and D3, 16 runs (174 atoms): 344 to 822 s each on 4 vCPUs (AMD EPYC).", "r²SCAN+rVV10 relaxation of the stack in our DFT code, 16 runs (174 atoms): 112 to 174 s each on 16 vCPUs (AMD EPYC)."]}